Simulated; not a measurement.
{"formula": "BAs", "crystal": "BAs", "space_group": "F-43m", "property": "how much a point defect lowers the lattice thermal conductivity", "of": {"defect": "Mo on B's site", "site": "4a (0, 0, 0)", "charge": 0, "unpaired_electrons": 1, "guest's_distance_from_that_site_in_r²SCAN_Å": 0.01, "masses_amu": {"Mo": 96.0, "B": 10.8}, "1e20_per_cm3_as_percent_of_the_atoms": 0.14}, "series": ["Defects on B's site in BAs, at a charge of 0, as scatterers of heat", "Mo on B's site in BAs, at each charge, as a scatterer of heat", "Mo on B's site in different crystals, at a charge of 0, as a scatterer of heat"], "method": {"programs": "VASP 6.6.1 for the forces, phono3py 4.13 for three-phonon scattering and the Boltzmann equation, FourPhonon 1.3 for four-phonon scattering, and our own scripts for the sum over the three lowest branches, isotope scattering (by Tamura's formula), relaxations, force constants and T-matrix", "steps": ["The defect's spin and starting structure were taken from a separate search of ours in VASP, among several structures. By that search's energies in r²SCAN, set against HSE06's band edges, this is its stable charge for Fermi levels from 0.67 to 1.29 eV above the valence-band top, in a gap of 1.83 eV.", "It was relaxed in r²SCAN in supercells of 64 and 216 sites, and from r²SCAN's structure in HSE06 and in PBEsol in 64, each at that method's own lattice constants, with its spin held. Since one k-point can distort a defect in the small supercell, r²SCAN relaxed it there with 4 symmetric ones, and the force that one alone then leaves was taken out of the other two methods' relaxations. Its distances and stretching constants are given for the large supercell in r²SCAN, and for the small one in the other two. ", "In each of those, force constants were calculated for the guest and its first neighbours, and for any far-moved or spin-bearing atoms and their neighbours, by moves of ±0.02 Å, with symmetry used for equivalent atoms. In r²SCAN's small supercell that was done for the nearest 17 atoms, out to about the second neighbours, and every method takes the outer ones' part from there. HSE06 and PBEsol take the change from the small supercell to the large one from r²SCAN. Further out, to about 9 Å, the change in the force constants comes from the defect's strain and the pure crystal's third-order constants.", "Each phonon's rate of scattering is the T-matrix's, which holds to all orders for one defect in an endless crystal (after Mingo and others, 2010). It's averaged over the defect's orientations, multiplied by the concentration, and added to the phonon's other rates. A rate that is given for a frequency is a weighted mean over the phonons within about 12% of it, each scaled to it as the fourth power (or within about 20% and as the square, for the pure crystal's). So near a sharp resonance it can be far from the rate at that very frequency. Mass and bonds interfere, so their separate parts don't add up to the whole. A resonance here is a frequency at which one scattering channel's phase shift rises through an odd multiple of π/2, where that channel scatters as strongly as it can. It may be sharp or very broad, and is counted only if the shift goes on by at least 0.1π before it falls back. The shifts are found with the crystal's spectrum smoothed over about 0.2% of its highest frequency, so a resonance that needs a sharper feature of that spectrum, such as a flat band's edge, isn't counted. In 200 tests on coarser grids of frequencies and wavevectors, 96% gave the same result within 3%. In the others the lowest resonance moved by up to 60%, or was found on only one grid.", "The pure crystal was relaxed in each method, at 0 K and with no thermal expansion. HSE06's was relaxed in r²SCAN with the hybrid's change in the forces and stress added, as found in a supercell of 64 atoms.", "Its harmonic force constants come from moving each atom by ±0.02 Å, in r²SCAN in a supercell of 216 atoms. HSE06's and PBEsol's are those, plus the method's own difference from r²SCAN in 64 atoms. Each supercell has one k-point, away from Γ, and a cutoff of 420 eV. The dipoles' long-range part has VASP's Born charges in PBEsol, and the electronic permittivity in r²SCAN from our DFT code.", "Its third- and fourth-order constants were fitted to the forces in small, randomly shaken supercells, in r²SCAN and in PBEsol. HSE06 has no fit of its own. It takes r²SCAN's, with the third order multiplied by 1.04, the ratio of the two methods' cubic forces in one shaken supercell.", "The conductivity is the lattice's alone, with three-phonon, four-phonon and natural isotope scattering, and is a mean over directions unless one is named. Relaxation times were summed over a mesh of 29,791 wavevectors, except in the three lowest branches, which our own script summed over 6,000 distinct ones that crowd towards Γ. There the three- and four-phonon rates are interpolated, with the three-phonon ones near Γ calculated on meshes two and four times as fine. For longer waves than were calculated, both are taken to fall as the square of the frequency. What the full solution of the Boltzmann equation adds to the relaxation times' result was taken from a mesh of 9,261 wavevectors, and the tunnelling between branches was added."], "known_error": "This method missed our pass mark against measurements at 300 K. For 11 impurities that give few free carriers, r²SCAN's added thermal resistivity is typically off by a factor of 1.6, either way, where the mark was 1.5. The worst three are off by 2.5 to 3, and the conductivity itself typically by 22%. Of 21 pairs of their samples that differ clearly, 15 are in the right order. A twelfth impurity gave no result. The change in the force constants is cut off beyond the nearest atoms, in every method alike. Against r²SCAN's own forces for a frozen sound wave, on ten dopants, that put the bonds' part of the scattering off by about 10% in the middle of the acoustic band, and by a typical factor of 1.5 (2.7 at worst) at the lowest frequencies tested, either way. Against published calculations of 12 defects, r²SCAN's added resistivity is within 40% for nine. For three shallow dopants it's about two to four times smaller than theirs, which we haven't explained."}, "results": {"r²SCAN": {"mean_conductivity_at_300_K_W_per_m_K": {"pure": 1450, "1e17 per cm³": 1410, "1e18 per cm³": 1140, "1e19 per cm³": 470, "1e20 per cm³": 115, "1e21 per cm³": 32.2}, "defects_per_cm3_that_lower_it_by": {"a tenth": 4e+17, "half": 4.2e+18}, "with_1e20_defects_per_cm3": {"fall_at_300_K_percent": 92, "added_thermal_resistivity_at_300_K_m_K_per_kW": 8.0, "conductivity_at_300_K_with_part_of_the_scattering_W_per_m_K": {"the change of mass alone": 163, "the change of the bonds alone": 134}, "other_conductivities_W_per_m_K": {"at 200 K": {"pure": 2620, "with_defects": 146}, "at 400 K": {"pure": 882, "with_defects": 99.0}, "at 600 K": {"pure": 435, "with_defects": 81.0}, "with boundaries that limit free paths to 20 nm, at 300 K": {"pure": 24.7, "with_defects": 17.2}, "with boundaries that limit free paths to 100 nm, at 300 K": {"pure": 111, "with_defects": 41.2}, "with boundaries that limit free paths to 1000 nm, at 300 K": {"pure": 617, "with_defects": 70.9}}, "below_which_half_of_the_heat_is_carried_by_relaxation_times_at_300_K": {"frequency_THz": {"pure": 5.7}, "free_path_nm": {"pure": 870}}, "mean_scattering_rates_of_phonons_at_300_K_per_ns": {"1.5 THz": {"by_the_defects": 1.1, "by_their_mass_alone": 0.35, "by_their_bonds_alone": 0.57, "in_the_pure_crystal": 3.8}, "2 THz": {"by_the_defects": 5.8, "by_their_mass_alone": 1.4, "by_their_bonds_alone": 1.9, "in_the_pure_crystal": 7.9}, "3 THz": {"by_the_defects": 260, "by_their_mass_alone": 15, "by_their_bonds_alone": 17, "in_the_pure_crystal": 8.1}, "4 THz": {"by_the_defects": 90, "by_their_mass_alone": 94, "by_their_bonds_alone": 150, "in_the_pure_crystal": 4.7}, "6 THz": {"by_the_defects": 76, "by_their_mass_alone": 32, "by_their_bonds_alone": 74, "in_the_pure_crystal": 3.8}, "8 THz": {"by_the_defects": 48, "by_their_mass_alone": 33, "by_their_bonds_alone": 43, "in_the_pure_crystal": 9.2}}}, "lowest_resonance": {"frequency_THz": 2.8}, "the_guest's_neighbours": [{"to": "4 As", "distance_Å": 2.35, "stretching_constant_eV_per_Å2": 16.1}], "B's_neighbours_in_the_pure_crystal": [{"to": "4 As", "distance_Å": 2.07, "stretching_constant_eV_per_Å2": 8.2}], "principal_stiffnesses_against_moving_that_atom_alone_eV_per_Å2": {"Mo": [23.1, 23.7, 23.8], "B in the pure crystal": [16.8, 16.8, 16.8]}}, "HSE06": {"mean_conductivity_at_300_K_W_per_m_K": {"pure": 1620, "1e17 per cm³": 1570, "1e18 per cm³": 1250, "1e19 per cm³": 496, "1e20 per cm³": 120, "1e21 per cm³": 33.0}, "defects_per_cm3_that_lower_it_by": {"a tenth": 3.6e+17, "half": 3.8e+18}, "with_1e20_defects_per_cm3": {"fall_at_300_K_percent": 93, "added_thermal_resistivity_at_300_K_m_K_per_kW": 7.7, "conductivity_at_300_K_with_part_of_the_scattering_W_per_m_K": {"the change of mass alone": 176, "the change of the bonds alone": 141}, "other_conductivities_W_per_m_K": {"at 200 K": {"pure": 2810, "with_defects": 154}, "at 400 K": {"pure": 1010, "with_defects": 104}, "at 600 K": {"pure": 505, "with_defects": 85.4}, "with boundaries that limit free paths to 20 nm, at 300 K": {"pure": 25.3, "with_defects": 17.6}, "with boundaries that limit free paths to 100 nm, at 300 K": {"pure": 114, "with_defects": 42.5}, "with boundaries that limit free paths to 1000 nm, at 300 K": {"pure": 657, "with_defects": 73.8}}, "below_which_half_of_the_heat_is_carried_by_relaxation_times_at_300_K": {"frequency_THz": {"pure": 5.8}, "free_path_nm": {"pure": 960}}, "mean_scattering_rates_of_phonons_at_300_K_per_ns": {"1.5 THz": {"by_the_defects": 1.1, "by_their_mass_alone": 0.33, "by_their_bonds_alone": 0.59, "in_the_pure_crystal": 3.2}, "2 THz": {"by_the_defects": 5.8, "by_their_mass_alone": 1.3, "by_their_bonds_alone": 2.0, "in_the_pure_crystal": 6.8}, "3 THz": {"by_the_defects": 280, "by_their_mass_alone": 14, "by_their_bonds_alone": 18, "in_the_pure_crystal": 7.6}, "4 THz": {"by_the_defects": 94, "by_their_mass_alone": 93, "by_their_bonds_alone": 160, "in_the_pure_crystal": 4.7}, "6 THz": {"by_the_defects": 80, "by_their_mass_alone": 32, "by_their_bonds_alone": 78, "in_the_pure_crystal": 3.5}, "8 THz": {"by_the_defects": 46, "by_their_mass_alone": 30, "by_their_bonds_alone": 41, "in_the_pure_crystal": 8.4}}}, "lowest_resonance": {"frequency_THz": 2.8}, "the_guest's_neighbours": [{"to": "4 As", "distance_Å": 2.33, "stretching_constant_eV_per_Å2": 16.9}], "B's_neighbours_in_the_pure_crystal": [{"to": "4 As", "distance_Å": 2.06, "stretching_constant_eV_per_Å2": 8.9}], "principal_stiffnesses_against_moving_that_atom_alone_eV_per_Å2": {"Mo": [23.1, 23.9, 24.0], "B in the pure crystal": [17.8, 17.8, 17.8]}}, "PBEsol": {"no_result": "Relaxed in PBEsol, in the small supercell, its highest filled level lies only 0.07 eV below the lowest empty one of that spin. Its vibrations would then mix those levels, which force constants don't describe."}}, "agreement": "At 300 K, 1e20 of these defects per cm³ lower the mean conductivity by 92% in r²SCAN and 93% in HSE06. So the methods agree closely on the added resistivity, whose largest value is 1.04 times the smallest. Beside that of the B that it replaces, the guest's mean stiffness is 40% higher in r²SCAN and 33% higher in HSE06. In r²SCAN and HSE06 the changes of mass and of the bonds scatter about equally. The lowest resonance is at 2.8 THz in r²SCAN and 2.8 THz in HSE06.", "structure": {"host": {"cell_in_Å": {"r²SCAN": {"a": 4.787}, "HSE06": {"a": 4.768}, "PBEsol": {"a": 4.778}}, "sites_in_r²SCAN": [["B", "4a", 0.0, 0.0, 0.0], ["As", "4c", 0.25, 0.25, 0.25]], "starting_structure": "a measured one from the Crystallography Open Database"}, "the_guest's_place_in_r²SCAN_as_fractions_of_the_cell": [0.002, 0.0, 0.0], "nearby_atoms_in_r²SCAN_in_Å_from_the_guest_with_x_along_a_and_y_in_the_plane_of_a_and_b": [["Mo", 0.0, 0.0, 0.0], ["As", 1.35, 1.36, 1.36], ["As", 1.35, -1.36, -1.36], ["As", -1.36, -1.35, 1.35], ["As", -1.36, 1.35, -1.35], ["B", 0.0, 2.44, -2.44], ["B", -0.02, -2.44, -2.44], ["B", -0.02, 2.44, 2.44], ["B", 2.45, 2.45, 0.0], ["B", 2.44, 0.0, 2.45], ["B", 0.0, -2.44, 2.44], ["B", 2.44, -2.45, 0.0], ["B", 2.45, 0.0, -2.45], ["B", -2.46, -2.45, 0.01], ["B", -2.46, 0.0, -2.44], ["B", -2.46, 2.44, 0.0], ["B", -2.46, -0.01, 2.45]]}, "notes": {"on all the methods": ["These values are for this defect alone, spread at random, with no clusters or precipitates. The higher concentrations may be far more than the crystal can dissolve.", "Scattering by the defect's spin, or by its hopping between equivalent distortions, is left out.", "Spin–orbit coupling is left out.", "In r²SCAN, the added resistivity at 1e20 per cm³ changes by 4.9% without the finest mesh of wavevectors, by relaxation times, and by 1.2% if the second neighbours' own force constants come from the strain alone.", "The pure crystal's own force constants and scattering rates were calculated once beforehand, in 80 core-hours, which the runs below leave out."]}, "run_times": ["r²SCAN relaxation in VASP, 2 runs (64 to 216 atoms): 861 to 1,415 s each on 32 vCPUs (AMD EPYC, Intel Xeon).", "r²SCAN relaxation in VASP (64 atoms): 57 s on 16 vCPUs (AMD EPYC).", "r²SCAN force constants in VASP, 3 runs (64 atoms): 2,309 to 10,496 s each on 16 vCPUs (AMD EPYC, Intel Xeon).", "the change in the force constants, and the supercell's stability, 5 runs: 2 s each on 4 vCPUs (AMD EPYC, Intel Xeon).", "r²SCAN force constants in VASP, 3 runs (216 atoms): 984 to 3,617 s each on 32 vCPUs (AMD EPYC).", "the T-matrix, and the Boltzmann equation in phono3py, 2 runs: 345 to 426 s each on 16 vCPUs (AMD EPYC).", "the scattering's phase shifts, for any resonances, 2 runs: 90 to 96 s each on 16 vCPUs (Intel Xeon).", "HSE06 relaxation in VASP (64 atoms): 380 s on 16 vCPUs (AMD EPYC).", "HSE06 single point, with the orbitals' phases, in VASP (64 atoms): 322 s on 16 vCPUs (Intel Xeon).", "HSE06 force constants in VASP, 3 runs (64 atoms): 2,947 to 5,395 s each on 16 vCPUs (AMD EPYC).", "PBEsol relaxation in VASP (64 atoms): 105 s on 16 vCPUs (Intel Xeon)."]}